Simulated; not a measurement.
{"formula": "CaSe", "space_group": "Fm-3m", "property": "point defect", "of": {"defect": "Na on Ca's site"}, "method": {"name": "r²SCAN+rVV10 supercell at one k-point, searched from several starting structures in PBEsol, corrected for its size, and set against HSE06's band edges", "program": "VASP 6.6.1, with our DFT code for the band edges and the permittivity, and pydefect 0.10.1 for the correction", "known_error": "Twenty-four acceptors' levels were 0.26 eV from measured ones on average, and mostly too deep, and localised holes were up to 0.8 eV too deep; formation energies were 0.5 eV off for Schottky and Frenkel pairs, nearly all in halides, and a like calculation of neutral oxygen vacancies was 0.8 eV off."}, "notes": ["Charges from +1 to −1 were calculated, in a supercell of 54 atoms whose images lie 12.5 Å apart. There, at one mean-value k-point, away from Γ, VASP relaxed nine defect structures with PBEsol, and then, with r²SCAN+rVV10, the best at each charge that the defect held. A relaxation stops, often at its first step in the second functional, once it is predicted to gain under 4 meV more in the first or 8 meV in the second, and that gain is counted. One that runs out of steps may have up to 50 meV left. The size correction (after Kumagai and Oba) uses a static permittivity of 10.8.", "The remaining notes are on the crystal's structure and ground state.", "The gap in r²SCAN+rVV10 is typically 20 to 30% too narrow, by our tests."], "caution": "Some of these results are doubtful; see the notes after them.", "structure": {"cell": {"a": 5.908}, "sites": [["Ca", "4a", 0, 0, 0], ["Se", "4b", 0.5, 0.5, 0.5]], "relaxed_in": "r²SCAN+rVV10", "starting_structure": "a measured one from the Crystallography Open Database"}, "values": {"host_band_gap_eV": 2.97, "stable_charges": [0, -1], "further_charges_may_be_stable": true, "transition_levels": [{"charges": "0/-1", "above_valence_band_eV": 0.26, "below_conduction_band_eV": 2.71}], "formation_energy_with_fermi_level_at_valence_band_top_eV": {"+1": 1.82, "0": 0.87, "-1": 1.13}, "formation_energy_with_fermi_level_in_mid_gap_eV": -0.35, "growth_for_these_energies": {"favours_the_defect": "most", "chemical_potentials_from_elements_at_0_K_eV": {"Na": -1.78, "Ca": -4.48}, "in_equilibrium_with": ["solid Na₂Se₂ from the Materials Project"]}, "unpaired_electrons": {"0": 1, "-1": 0}}, "ground_state": {"method": "r²SCAN+rVV10", "program": "our DFT code", "energy_above_hull_meV_per_atom": 0, "magnetic_order": "none"}, "notes_on_the_results": {"notes": ["Aligned by the mean electrostatic potential, HSE06's valence-band top lies 0.29 eV below r²SCAN+rVV10's, and its conduction-band bottom 0.22 eV above r²SCAN+rVV10's, whose gap is 2.45 eV with the supercell's settings. Unless it is said below, a deep level stays put while those edges move, so its depth changes by that edge's shift.", "At the level (0/−1) the hole is localised on a single Se (one with 5 Ca and 1 Na neighbours), though it is at the point of spreading. Its energy is taken from the orbital that it empties, in the distorted cell with that orbital filled, since r²SCAN would spread it out, and moves with the valence-band top from r²SCAN to HSE06. In our tests holes that spread this far over their neighbours came out 0.2 to 0.3 eV too deep in a cell of the usual size. So this acceptor may really be shallow. It isn't known whether the defect can turn positive, since no starting structure put a second hole into the first one's distortion.", "At a charge of −1, it has 6 Se at 3.01 Å, where Ca had 6 Se at 2.95 Å. At a charge of 0 the defect has the localised hole. 42% of its orbital is on one Se, with 25% in all on two more Se nearby. The first Se's 5 bonds to Ca, of 2.90 to 2.93 Å, lengthen by between 0.05 and 0.16 Å, and its bond to Na, of 3.00 Å, lengthens by 0.14 Å.", "The following capture's numbers are only for information, and aren't settled, since the carrier is loosely trapped, and in GaN such a one's emission came out 0.8 eV too low. At a charge of 0 the defect can capture an electron from the conduction-band bottom, which frees 2.71 eV. The atoms then move, by 1.9 amu^½ Å in mass-weighted distance, and give 0.42 eV to phonons, so the emission peaks at 2.29 eV. Of that relaxation, 0.18 eV is the correction for the cell's size, mostly for the ions' polarisation beyond it. The motion and its forces are only those within the cell. By the forces that set off that motion, the phonons' mean energy is 27 meV, and so the Huang–Rhys factor is 15. That makes the band 0.25 eV wide at half its height in the cold, and 0.36 eV at 300 K. The two states' parabolas cross 3.1 eV up, which is the classical barrier to capture without light. Any error in HSE06's gap passes into these energies.", "With the Fermi level less than 1.83 eV below the conduction-band bottom its energy is below zero, so it would form until it had pushed the Fermi level back.", "Only the nearest neighbours are listed, so longer bonds may be left out. HSE06 often makes so wide a gap too narrow, by a few tenths of an eV or, in the widest, by over 2 eV, so levels may lie further from one edge or both than is given, and one just inside the true gap may be missed. The edges' error also passes into the formation energies of charged states, and of those with a shallow or localised carrier."]}, "run_times": {"this_property": ["Our DFT code, r²SCAN single point, 2 runs (2 atoms): 4 s (6×6×6 k-mesh) and 4 s (9×9×9 k-mesh) on 4 vCPUs (AMD EPYC).", "Our DFT code, r²SCAN single point with band energies, 2 runs (2 atoms, 6×6×6 k-mesh): 4 s (bands at 46 k-points) and 4 s (bands at 6 k-points) on 4 vCPUs (AMD EPYC).", "Our DFT code, HSE06 single point (2 atoms, 6×6×6 k-mesh): 4 s on 16 vCPUs (AMD EPYC).", "Our DFT code, r²SCAN single point with band energies (2 atoms, 7×7×7 k-mesh, bands at 4 k-points): 4 s on 4 vCPUs (AMD EPYC).", "Our DFT code, r²SCAN DFPT Γ-point phonons, permittivity and Born charges with their ground state (2 atoms, 6×6×6 k-mesh, further k-points of its own for the field's response): 11 s on 4 vCPUs (AMD EPYC).", "pydefect, finite-size charge corrections, 14 runs: 2 to 4 s each on 4 vCPUs, summing to 35 s.", "Its runs, timed or not, include those on the perfect crystal, and any on an element, but not those behind its hull of competing phases."]}}